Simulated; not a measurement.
{"formula": "Dy2O3", "space_group": "P-3m1", "property": "quasiparticle band gap", "method": {"name": "G₀W₀ from r²SCAN, without phonons or spin–orbit coupling", "program": "our DFT code", "known_error": "In our tests on five crystals with 4f electrons in the core, to which it gave 4 to 7 eV, G₀W₀ from r²SCAN lay 0.4 to 2.2 eV above the measured gap, mostly an edge of absorption, which real 4f levels can lower."}, "notes": ["The 4f electrons of Dy are held in the core, so this is the gap between the other bands, and any 4f level inside it is missed. There is no harder PAW file with that core, so every run has the usual one for Dy.", "Excitons absorb light below this gap: by some tens of meV in a covalent semiconductor, by up to several tenths of an eV in an oxide, and by 1 to 4 eV where molecular ions or separate groups, such as NO₂⁻ or VO₄³⁻, hold them.", "Our DFT code gives the quasiparticle levels, and our own scripts extrapolate them in plane waves and k-points and interpolate them onto a denser mesh of k-points.", "The remaining notes are on the crystal's structure and ground state.", "Dy is calculated as trivalent, with its 4f electrons held in the core, so their moment and levels are left out. Its PAW file is pslibrary's, regenerated with an added f projector that was set by agreement with VASP."], "caution": "The crystal's structure or ground state is in some doubt; see the notes after the results.", "structure": {"cell": {"a": 3.656, "c": 5.808}, "sites": [["Dy", "2d", "1/3", "2/3", 0.2491], ["O", "1a", 0, 0, 0], ["O", "2d", "1/3", "2/3", 0.6459]], "relaxed_in": "r²SCAN", "starting_structure": "a calculated one from the Open Quantum Materials Database"}, "values": {"band_gap_eV": 6.38, "gap_type": "indirect", "valence_top_at": "Γ", "conduction_bottom_at": "K", "least_direct_gap_eV": 6.47, "least_direct_gap_at": "Γ", "numerical_error_eV": 0.07, "quasiparticle_weight_at_valence_top": 0.78, "quasiparticle_weight_at_conduction_bottom": 0.84, "gap_between_the_same_states_in_r²SCAN_eV": 4.71, "gap_between_the_same_states_with_bare_exchange_eV": 14.2}, "measured": ["Measured on Dy2O3 (Ia-3): band gap 4.9 eV.", "Measured on Dy2O3 (Ia-3): band gap 4.8 eV.", "Measured on Dy2O3 (Ia-3): band gap 5.0 eV."], "ground_state": {"method": "r²SCAN", "program": "our DFT code", "energy_above_hull_meV_per_atom": 44, "band_gap_eV": 4.71, "magnetic_order_without_4f_moments": "none"}, "notes_on_the_results": {"notes": ["On 144 k-points, with the screening and the empty bands cut off at 100 eV, G₀W₀'s gap is an unconverged 5.91 eV. Extrapolating the mesh, from 36 and 144 points, changes that by 0.00 eV. Extrapolating the basis, by runs with harder PAW files and cutoffs of up to 400 eV on a coarser mesh, and by a remainder that is fitted to higher cutoffs in small cells, changes it by +0.47 eV. The numerical error is about ±0.07 eV, mostly from the basis.", "The remaining notes are on the crystal's structure and ground state.", "The crystal lies 44 meV per atom above another structure of this formula, one from the Materials Project in space group Ia-3."]}, "run_times": {"this_property": ["Our DFT code, G₀W₀@r²SCAN quasiparticle energies with their ground state, 6 runs (5 atoms): from 6 s (36 k-points, 173 bands, 100 eV screening cutoff) to 45 s (9 k-points, 1,241 bands, 400 eV screening cutoff) on 4 vCPUs, summing to 1.9 min.", "Our DFT code, r²SCAN single point with band energies (5 atoms, 196 k-points, bands at 24 k-points): 4 s on 4 vCPUs (Intel Xeon Platinum 8488C).", "Together these used 7.7 vCPU-minutes."]}}